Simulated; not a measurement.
{"formula": "VMn4Al3", "space_group": "P4/mmm", "property": "Bader charges", "method": {"name": "r²SCAN, with Bader's analysis of the density", "program": "our DFT code", "known_error": "In our tests on over 100 crystals, our DFT code's and VASP's mean charges of an element differed by 0.01 e in the median, and by about 0.3 e at most, in perchlorates, where our DFT code's match a calculation with all the electrons."}, "notes": ["Sites are numbered by element in the order of the structure's list, and are given only where an element's atoms differ by 0.05 e or more.", "A Bader charge is not an oxidation state: in a salt it's usually smaller, and in an alloy it also counts how the atoms share the space.", "Our own script averages the atoms' charges, and gives any maximum of the density on a bond between two like atoms of a non-metal or metalloid to those atoms.", "Electrons between the atoms, as in an electride, count as an atom's unless the density has a maximum there.", "The remaining notes are on the crystal's structure and ground state.", "r²SCAN can give a metal moments that are too large, or that the real one lacks, and can choose the wrong order.", "r²SCAN's large moments on Mn made several metals' volumes over 5% too large in our tests."], "values": {"mean_charges_e": {"V": 0.59, "Mn": -0.49, "Al": 0.46}, "charges_of_unlike_sites_e": {"Mn1": -0.45, "Mn2": -0.54, "Al1": 0.51, "Al2": 0.44}, "mean_basin_volumes_Å3": {"V": 11.8, "Mn": 15.8, "Al": 12.5}}, "structure": {"cell": {"a": 3.082, "c": 11.82}, "sites": [["V", "1a", 0, 0, 0], ["Mn", "2h", 0.5, 0.5, 0.12], ["Mn", "2h", 0.5, 0.5, 0.3745], ["Al", "1b", 0, 0, 0.5], ["Al", "2g", 0, 0, 0.2474]], "relaxed_in": "r²SCAN", "starting_structure": "a calculated one from the Alexandria database"}, "ground_state": {"method": "r²SCAN", "program": "our DFT code", "energy_above_hull_meV_per_atom": 50, "magnetic_order": "ferrimagnetic"}, "run_times": {"this_property": ["Our DFT code, r²SCAN single point with Bader charges (8 atoms, 768 k-points, spin-polarised): 60 s on 4 vCPUs (AMD EPYC)."]}}